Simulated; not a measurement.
{"formula": "CaMnAs2", "space_group": "Fmm2", "property": "band gap", "method": {"name": "HSE06, without phonons or spin–orbit coupling", "program": "dft", "known_error": "In our tests HSE06 closed several narrow gaps, of up to 0.3 eV, and an optical one of 0.75 eV. A zero can also be false where the real crystal has a lower symmetry."}, "notes": ["The run keeps the crystal's symmetry, so it could miss a gap that needs orbitals or charges to order.", "The remaining notes are on the crystal's structure and ground state.", "r²SCAN can give a metal moments that are too large, or that the real one lacks, and can choose the wrong order."], "caution": "The crystal's structure or ground state is in some doubt; see the notes after the results.", "values": {"band_gap_eV": 0.0}, "structure": {"cell": {"a": 5.69, "b": 21.201, "c": 5.63}, "sites": [["Ca", "8c", 0, 0.1094, 0], ["Mn", "8b", 0.25, 0.25, 0.2516], ["As", "8c", 0, 0.1765, 0.5016], ["As", "8d", 0.2171, 0, 0.2728]], "relaxed_in": "r²SCAN", "starting_structure": "a calculated one from the Alexandria database"}, "ground_state": {"method": "r²SCAN", "program": "dft", "energy_above_hull_meV_per_atom": 9, "band_gap_eV": 0.0, "magnetic_order": "antiferromagnetic"}, "notes_on_the_results": {"notes": ["The bands touch, cross or nearly do, so any gap is under 0.05 eV.", "The band edges aren't followed once the gap has closed, so how far the bands overlap or have crossed is unknown.", "The remaining notes are on the crystal's structure and ground state.", "The ground state's bands, in r²SCAN, touch or overlap only slightly, and that functional can close a real gap."]}, "run_times": {"this_property": ["HSE06 single point with band energies (8 atoms, 135 k-points, bands at 9 k-points, spin-polarised): 92 s on 16 vCPUs (Intel Xeon).", "HSE06 single point (8 atoms, 135 k-points, spin-polarised): 74 s on 16 vCPUs (Intel Xeon).", "Together these used 44 vCPU-minutes."]}}